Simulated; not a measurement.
{"material": "amorphous Ta₀.₈Mg₀.₂O₂.₂ on SiGe₃", "family": "amorphous insulators on silicon, germanium and other cubic channels", "design": {"channel": "SiGe3", "host": "Ta", "guest": "Mg", "share": 0.2, "nitrogen": 0}, "what": "one periodic stack of amorphous Ta₀.₈Mg₀.₂O₂.₂ and SiGe₃(001), with two interfaces", "formula": "Mg8Ta32Ge64O104Si24", "method": "A stack is periodic, with two abrupt interfaces on SiGe₃(001), and has no native oxide, interlayer, hydrogen or fixed charge. The insulator has just enough extra anions to take the electrons of the faces' cut bonds. The channel is an unstrained, ordered cell of eight atoms, and not a random alloy. The insulator was melted and quenched between the faces by the learned potential PET-MAD, with every mass set to 25 u, under restraints that keep the channel whole, its back bonds free of anions, the anions apart and the film unpolarised. Then r²SCAN relaxed it for up to about eight steps at one k-point, with the channel's inner planes held, and lined up the two sides by the potentials at their atoms. The insulator's edges are medians over 6 cells of the glass alone, which PET-MAD quenched and r²SCAN relaxed. They are from PBE0 with 1/ε∞ of exact exchange, in one snapshot of PET-MAD's zero-point and 300 K vibrations. The channel's edges are HSE06's at r²SCAN's lattice, with the valence edge raised as spin–orbit coupling raises r²SCAN's. The code is our DFT code, but for the channel's lattice and spin–orbit shift and the glass's ε∞, which are VASP's.", "check_against_measurements": {"summary": "This method failed its check, against internal photoemission from one group on 12 channels and photoemission from seven groups on silicon. Between channels, a change in the insulator's conduction edge over the channel's valence edge was 0.68 eV off (root mean square), where 0.5 was allowed and predicting no change gives 0.70. A change of insulator was 0.69 eV off for electrons, against 0.64, and 0.87 for holes, against 0.92. Without silica, both were about twice as far off as predicting no change. Against internal photoemission, the conduction edges of insulators other than silica lay 0.5 eV too low on silicon, on average, and 0.5 eV too high on germanium. Barriers for holes were 0.7 eV too high on average, and Al₂O₃'s and HfO₂'s on silicon 0.9 to 2.3 eV too high. Nine of the alloy channels weren't compared, SiGe among them. The channel's gap, which the barrier for electrons subtracts, is unchecked, as are the density, the permittivity and the bonds.", "properties": {}}, "caveats": ["The potential feels no long-range field, and it sets where the ions near the interface end up, and so the interface's dipole. Melting eight pairs again in r²SCAN moved their mean barriers by up to 0.7 eV, and the standard errors leave that out.", "A stack has a gap if r²SCAN gives it over 0.3 eV at its one k-point. The others are averaged in, and the mean is unsound if they are the majority.", "By our own rule, a cell is partly crystallised if its cations' strongest Bragg peak is over half a perfect crystal's. Glassy ones have 0.15 to 0.4 of it, and some lie between.", "The hybrid's gaps of these glasses can miss those of real films by about 2 eV either way. Silica's is 9.9 eV against a measured 8.9 (Afanas'ev and Stesmans, 2000)."], "this_stack": {"electron_barrier_ev": 1.623, "hole_barrier_ev": 3.471, "r2scan_gap_at_one_k_point_ev": 1.236}, "mean_of_all_stacks": {"electron_barrier_ev": 1.416, "hole_barrier_ev": 3.678, "percent_with_a_gap": 90.0}, "partly_crystallised": false, "strongest_bragg_peak_of_the_cations": 0.205, "mean_atom_of_the_channel_faces": {"bonds_to_insulator_anions": 2.125, "bonds_to_insulator_cations": 0.0, "bonds_along_the_face": 0.0, "share_with_under_four_bonds": 0.0}, "largest_force_left_ev_angstrom": 0.754, "quench_ps": 13.8, "structure_from_learned_potential": {"lattice_angstrom": [[11.229, 0.0, 0.0], [0.0, 11.229, 0.0], [0.0, 0.0, 32.22]], "sites_fractional": [["Ge", 0.0202, 0.0193, 0.4339], ["Ge", 0.2261, 0.232, 0.4372], ["Ge", 0.986, 0.4789, 0.4419], ["Ge", 0.25, 0.7726, 0.4342], ["Ge", 0.4797, 0.9575, 0.4328], ["Ge", 0.7607, 0.2682, 0.4355], ["Ge", 0.5344, 0.5336, 0.4288], ["Ge", 0.7359, 0.74, 0.4277], ["Ge", 0.3751, 0.1212, 0.3955], ["Ge", 0.366, 0.6268, 0.393], ["Ge", 0.8667, 0.1203, 0.3928], ["Ge", 0.8827, 0.6188, 0.3931], ["Si", 0.1247, 0.3786, 0.3939], ["Si", 0.1306, 0.8868, 0.3882], ["Si", 0.6322, 0.3819, 0.3894], ["Si", 0.6198, 0.8694, 0.3855], ["Si", 0.2538, 0.006, 0.3477], ["Si", 0.2484, 0.4967, 0.3502], ["Si", 0.747, 0.9973, 0.3484], ["Si", 0.756, 0.5014, 0.348], ["Ge", 0.9988, 0.2508, 0.3505], ["Ge", 0.0028, 0.7533, 0.35], ["Ge", 0.5008, 0.2517, 0.3509], ["Ge", 0.4929, 0.7445, 0.3467], ["Ge", 0.1264, 0.1236, 0.305], ["Ge", 0.3736, 0.3764, 0.305], ["Ge", 0.1264, 0.6236, 0.305], ["Ge", 0.3736, 0.8764, 0.305], ["Ge", 0.6264, 0.1236, 0.305], ["Ge", 0.8736, 0.3764, 0.305], ["Ge", 0.6264, 0.6236, 0.305], ["Ge", 0.8736, 0.8764, 0.305], ["Ge", 0.0014, 0.9986, 0.2604], ["Ge", 0.2486, 0.2514, 0.2604], ["Ge", 0.0014, 0.4986, 0.2604], ["Ge", 0.2486, 0.7514, 0.2604], ["Ge", 0.5014, 0.9986, 0.2604], ["Ge", 0.7486, 0.2514, 0.2604], ["Ge", 0.5014, 0.4986, 0.2604], ["Ge", 0.7486, 0.7514, 0.2604], ["Ge", 0.3736, 0.1236, 0.2169], ["Ge", 0.3736, 0.6236, 0.2169], ["Ge", 0.8736, 0.1236, 0.2169], ["Ge", 0.8736, 0.6236, 0.2169], ["Si", 0.1264, 0.3764, 0.2168], ["Si", 0.1264, 0.8764, 0.2168], ["Si", 0.6264, 0.3764, 0.2168], ["Si", 0.6264, 0.8764, 0.2168], ["Si", 0.2486, 0.9986, 0.1743], ["Si", 0.2486, 0.4986, 0.1743], ["Si", 0.7486, 0.9986, 0.1743], ["Si", 0.7486, 0.4986, 0.1743], ["Ge", 0.0014, 0.2514, 0.1743], ["Ge", 0.0014, 0.7514, 0.1743], ["Ge", 0.5014, 0.2514, 0.1743], ["Ge", 0.5014, 0.7514, 0.1743], ["Ge", 0.1264, 0.1236, 0.1307], ["Ge", 0.3736, 0.3764, 0.1307], ["Ge", 0.1264, 0.6236, 0.1307], ["Ge", 0.3736, 0.8764, 0.1307], ["Ge", 0.6264, 0.1236, 0.1307], ["Ge", 0.8736, 0.3764, 0.1307], ["Ge", 0.6264, 0.6236, 0.1307], ["Ge", 0.8736, 0.8764, 0.1307], ["Ge", 0.0101, 0.9865, 0.0873], ["Ge", 0.2528, 0.2519, 0.0855], ["Ge", 0.9915, 0.5081, 0.0884], ["Ge", 0.2546, 0.7491, 0.0848], ["Ge", 0.4938, 0.007, 0.0863], ["Ge", 0.7531, 0.2461, 0.0862], ["Ge", 0.5101, 0.4942, 0.0823], ["Ge", 0.75, 0.7469, 0.0846], ["Ge", 0.3673, 0.1225, 0.0368], ["Ge", 0.3756, 0.6196, 0.0389], ["Ge", 0.8749, 0.1024, 0.047], ["Ge", 0.8652, 0.61, 0.0376], ["Si", 0.1217, 0.3876, 0.0502], ["Si", 0.1431, 0.8842, 0.0403], ["Si", 0.6546, 0.3792, 0.0389], ["Si", 0.6228, 0.8821, 0.0474], ["Si", 0.1928, 0.0504, 0.9874], ["Si", 0.2239, 0.5088, 0.0021], ["Si", 0.7356, 0.0015, 0.0023], ["Si", 0.8119, 0.4392, 0.9821], ["Ge", 0.9964, 0.2499, 0.0147], ["Ge", 0.0313, 0.7247, 0.0034], ["Ge", 0.5458, 0.2269, 0.9992], ["Ge", 0.481, 0.7872, 0.0024], ["Mg", 0.5691, 0.8082, 0.8132], ["O", 0.4281, 0.775, 0.742], ["O", 0.2806, 0.2878, 0.4859], ["O", 0.7202, 0.8265, 0.6856], ["O", 0.8093, 0.8295, 0.4639], ["O", 0.2019, 0.8015, 0.8148], ["O", 0.2391, 0.9527, 0.7412], ["O", 0.4047, 0.3998, 0.6769], ["Ta", 0.1779, 0.0947, 0.7076], ["O", 0.0712, 0.3196, 0.9178], ["O", 0.7821, 0.6859, 0.916], ["Ta", 0.6686, 0.8137, 0.9195], ["O", 0.5679, 0.9833, 0.4775], ["Ta", 0.1845, 0.7764, 0.871], ["O", 0.1405, 0.6158, 0.9845], ["O", 0.9227, 0.5083, 0.9556], ["O", 0.2954, 0.3013, 0.8839], ["Mg", 0.7329, 0.1785, 0.7298], ["Ta", 0.4778, 0.1361, 0.8198], ["Mg", 0.9661, 0.4429, 0.5557], ["O", 0.0175, 0.4503, 0.7156], ["O", 0.3964, 0.8982, 0.9731], ["O", 0.103, 0.7979, 0.605], ["O", 0.1443, 0.7428, 0.4703], ["Ta", 0.1565, 0.4882, 0.7556], ["Ta", 0.66, 0.666, 0.6772], ["O", 0.2599, 0.545, 0.501], ["O", 0.0871, 0.5637, 0.571], ["O", 0.6761, 0.1031, 0.5495], ["O", 0.0957, 0.1399, 0.7567], ["O", 0.2855, 0.7122, 0.6571], ["Ta", 0.8754, 0.8648, 0.518], ["Ta", 0.9702, 0.6606, 0.7078], ["Mg", 0.0596, 0.0914, 0.5249], ["O", 0.7498, 0.418, 0.8021], ["O", 0.6189, 0.1626, 0.7862], ["O", 0.9777, 0.7596, 0.9512], ["O", 0.5671, 0.2684, 0.852], ["O", 0.4372, 0.9707, 0.8004], ["O", 0.4717, 0.899, 0.5729], ["O", 0.471, 0.4787, 0.9088], ["O", 0.1213, 0.1282, 0.4596], ["O", 0.5624, 0.3465, 0.6233], ["Ta", 0.7864, 0.2415, 0.5447], ["Ta", 0.9556, 0.9402, 0.9285], ["O", 0.7521, 0.2305, 0.6069], ["Mg", 0.9376, 0.2432, 0.8903], ["Ta", 0.3286, 0.8579, 0.7764], ["Ta", 0.96, 0.3383, 0.6754], ["O", 0.0968, 0.9679, 0.9612], ["O", 0.5364, 0.7333, 0.6412], ["O", 0.7151, 0.8718, 0.5402], ["O", 0.4197, 0.721, 0.8146], ["Mg", 0.1014, 0.6348, 0.5138], ["O", 0.489, 0.4508, 0.4734], ["Ta", 0.3905, 0.373, 0.6178], ["Ta", 0.4131, 0.3084, 0.7235], ["O", 0.6222, 0.6393, 0.7949], ["Ta", 0.4622, 0.5976, 0.7662], ["O", 0.3698, 0.2289, 0.7936], ["O", 0.8448, 0.2402, 0.7753], ["O", 0.5755, 0.7503, 0.8742], ["O", 0.5336, 0.2656, 0.9438], ["O", 0.2593, 0.4792, 0.6223], ["O", 0.2858, 0.1045, 0.9463], ["O", 0.0075, 0.4931, 0.4948], ["Ta", 0.4029, 0.9882, 0.9211], ["Ta", 0.3585, 0.4246, 0.5072], ["O", 0.7119, 0.5673, 0.6371], ["O", 0.2479, 0.3585, 0.7355], ["O", 0.1835, 0.0475, 0.5736], ["O", 0.3693, 0.8636, 0.4546], ["O", 0.9399, 0.4, 0.623], ["Ta", 0.7345, 0.2471, 0.8237], ["O", 0.7676, 0.3046, 0.8801], ["Ta", 0.8325, 0.8899, 0.8278], ["O", 0.8091, 0.0995, 0.835], ["O", 0.322, 0.2258, 0.608], ["O", 0.6386, 0.5241, 0.8676], ["Ta", 0.9632, 0.1236, 0.7923], ["O", 0.0189, 0.2019, 0.8372], ["Ta", 0.5797, 0.9776, 0.5355], ["O", 0.8822, 0.5281, 0.8653], ["O", 0.3298, 0.9406, 0.6295], ["O", 0.4815, 0.4241, 0.758], ["Ta", 0.3596, 0.0627, 0.5889], ["Ta", 0.9329, 0.6143, 0.912], ["Ta", 0.3898, 0.7834, 0.6202], ["O", 0.8896, 0.3558, 0.4371], ["O", 0.964, 0.9669, 0.5601], ["O", 0.9289, 0.0948, 0.9204], ["O", 0.1502, 0.4402, 0.8085], ["O", 0.9532, 0.8249, 0.7056], ["O", 0.5643, 0.2349, 0.7018], ["O", 0.0557, 0.885, 0.8834], ["Ta", 0.1741, 0.6269, 0.6152], ["Ta", 0.7505, 0.5642, 0.827], ["O", 0.1248, 0.1847, 0.9855], ["O", 0.9167, 0.9739, 0.6387], ["O", 0.4139, 0.5041, 0.8257], ["O", 0.5686, 0.9545, 0.9181], ["O", 0.2676, 0.4133, 0.9665], ["O", 0.7048, 0.4387, 0.9474], ["Ta", 0.0672, 0.9524, 0.609], ["O", 0.3093, 0.6934, 0.5798], ["O", 0.6326, 0.6388, 0.4519], ["O", 0.3161, 0.6676, 0.8889], ["O", 0.6447, 0.1047, 0.9872], ["O", 0.7914, 0.9194, 0.964], ["O", 0.3003, 0.8924, 0.8926], ["O", 0.4257, 0.0901, 0.8734], ["O", 0.8638, 0.0455, 0.7344], ["O", 0.2961, 0.5849, 0.7537], ["O", 0.9486, 0.2233, 0.54], ["O", 0.0739, 0.2169, 0.6787], ["Ta", 0.2192, 0.2828, 0.9325], ["O", 0.9475, 0.7287, 0.5286], ["O", 0.7884, 0.4054, 0.5543], ["O", 0.0609, 0.6393, 0.7557], ["O", 0.3281, 0.1583, 0.703], ["O", 0.8108, 0.896, 0.8871], ["O", 0.7297, 0.2435, 0.4881], ["O", 0.0528, 0.6227, 0.6588], ["O", 0.7099, 0.0674, 0.6752], ["Mg", 0.7461, 0.4156, 0.6146], ["O", 0.1327, 0.9982, 0.6631], ["Ta", 0.4584, 0.6053, 0.8685], ["O", 0.0818, 0.6491, 0.8848], ["O", 0.553, 0.5995, 0.7153], ["Ta", 0.6061, 0.371, 0.9056], ["Mg", 0.2965, 0.3662, 0.8284], ["O", 0.693, 0.9145, 0.8015], ["O", 0.4307, 0.0916, 0.5382], ["O", 0.9693, 0.9528, 0.8029], ["O", 0.9746, 0.9807, 0.4846], ["O", 0.4186, 0.4239, 0.5614], ["O", 0.8064, 0.2912, 0.6871], ["O", 0.5112, 0.1012, 0.6206], ["Ta", 0.8355, 0.9477, 0.6885], ["O", 0.8366, 0.7235, 0.8219], ["Ta", 0.6268, 0.1894, 0.6456], ["O", 0.8765, 0.3089, 0.9836], ["O", 0.5836, 0.7399, 0.9621], ["O", 0.8111, 0.6192, 0.7106]]}, "structure_after_r2scan": {"lattice_angstrom": [[11.229, 0.0, 0.0], [0.0, 11.229, 0.0], [0.0, 0.0, 32.22]], "sites_fractional": [["Ge", 0.017, 0.0093, 0.4334], ["Ge", 0.2213, 0.2231, 0.436], ["Ge", 0.9883, 0.4769, 0.4378], ["Ge", 0.258, 0.7801, 0.4353], ["Ge", 0.4861, 0.9636, 0.4313], ["Ge", 0.766, 0.2734, 0.437], ["Ge", 0.5351, 0.5271, 0.4284], ["Ge", 0.7321, 0.7323, 0.426], ["Ge", 0.3753, 0.1213, 0.395], ["Ge", 0.3647, 0.6237, 0.3952], ["Ge", 0.8654, 0.1194, 0.3949], ["Ge", 0.8818, 0.6167, 0.3916], ["Si", 0.1249, 0.3722, 0.3929], ["Si", 0.1319, 0.8828, 0.3882], ["Si", 0.6367, 0.3799, 0.3893], ["Si", 0.6217, 0.869, 0.3854], ["Si", 0.2532, 0.0044, 0.3474], ["Si", 0.2485, 0.4957, 0.35], ["Si", 0.7479, 0.9981, 0.3482], ["Si", 0.7558, 0.5007, 0.3467], ["Ge", 0.9964, 0.2475, 0.3502], ["Ge", 0.0026, 0.7521, 0.349], ["Ge", 0.5019, 0.2523, 0.3503], ["Ge", 0.4916, 0.743, 0.3473], ["Ge", 0.1264, 0.1236, 0.305], ["Ge", 0.3736, 0.3764, 0.305], ["Ge", 0.1264, 0.6236, 0.305], ["Ge", 0.3736, 0.8764, 0.305], ["Ge", 0.6264, 0.1236, 0.305], ["Ge", 0.8736, 0.3764, 0.305], ["Ge", 0.6264, 0.6236, 0.305], ["Ge", 0.8736, 0.8764, 0.305], ["Ge", 0.0014, 0.9986, 0.2604], ["Ge", 0.2486, 0.2514, 0.2604], ["Ge", 0.0014, 0.4986, 0.2604], ["Ge", 0.2486, 0.7514, 0.2604], ["Ge", 0.5014, 0.9986, 0.2604], ["Ge", 0.7486, 0.2514, 0.2604], ["Ge", 0.5014, 0.4986, 0.2604], ["Ge", 0.7486, 0.7514, 0.2604], ["Ge", 0.3736, 0.1236, 0.2169], ["Ge", 0.3736, 0.6236, 0.2169], ["Ge", 0.8736, 0.1236, 0.2169], ["Ge", 0.8736, 0.6236, 0.2169], ["Si", 0.1264, 0.3764, 0.2168], ["Si", 0.1264, 0.8764, 0.2168], ["Si", 0.6264, 0.3764, 0.2168], ["Si", 0.6264, 0.8764, 0.2168], ["Si", 0.2486, 0.9986, 0.1743], ["Si", 0.2486, 0.4986, 0.1743], ["Si", 0.7486, 0.9986, 0.1743], ["Si", 0.7486, 0.4986, 0.1743], ["Ge", 0.0014, 0.2514, 0.1743], ["Ge", 0.0014, 0.7514, 0.1743], ["Ge", 0.5014, 0.2514, 0.1743], ["Ge", 0.5014, 0.7514, 0.1743], ["Ge", 0.1264, 0.1236, 0.1307], ["Ge", 0.3736, 0.3764, 0.1307], ["Ge", 0.1264, 0.6236, 0.1307], ["Ge", 0.3736, 0.8764, 0.1307], ["Ge", 0.6264, 0.1236, 0.1307], ["Ge", 0.8736, 0.3764, 0.1307], ["Ge", 0.6264, 0.6236, 0.1307], ["Ge", 0.8736, 0.8764, 0.1307], ["Ge", 0.0081, 0.9873, 0.0877], ["Ge", 0.2518, 0.2526, 0.0858], ["Ge", 0.9896, 0.5101, 0.0886], ["Ge", 0.2525, 0.7512, 0.0847], ["Ge", 0.4914, 0.008, 0.0862], ["Ge", 0.7508, 0.2468, 0.0864], ["Ge", 0.509, 0.4957, 0.0825], ["Ge", 0.7496, 0.7466, 0.0851], ["Ge", 0.3628, 0.1238, 0.0359], ["Ge", 0.3739, 0.6201, 0.0385], ["Ge", 0.8726, 0.103, 0.0468], ["Ge", 0.8622, 0.6113, 0.0371], ["Si", 0.1203, 0.3891, 0.0509], ["Si", 0.137, 0.8839, 0.0399], ["Si", 0.6485, 0.3771, 0.0386], ["Si", 0.6221, 0.8819, 0.0479], ["Si", 0.1874, 0.0527, 0.9896], ["Si", 0.2192, 0.5112, 0.0026], ["Si", 0.7304, 0.004, 0.0027], ["Si", 0.8001, 0.4397, 0.9847], ["Ge", 0.9917, 0.2544, 0.0159], ["Ge", 0.026, 0.7252, 0.0045], ["Ge", 0.5388, 0.226, 0.0006], ["Ge", 0.4817, 0.7867, 0.0031], ["Mg", 0.5616, 0.8059, 0.81], ["O", 0.4401, 0.7786, 0.7445], ["O", 0.2774, 0.2848, 0.4833], ["O", 0.7158, 0.8251, 0.6837], ["O", 0.807, 0.8157, 0.4635], ["O", 0.1968, 0.7994, 0.8161], ["O", 0.2306, 0.9402, 0.7396], ["O", 0.3851, 0.391, 0.6775], ["Ta", 0.1694, 0.0863, 0.7095], ["O", 0.0657, 0.323, 0.9198], ["O", 0.7764, 0.6875, 0.9156], ["Ta", 0.6612, 0.8161, 0.9185], ["O", 0.5699, 0.995, 0.4771], ["Ta", 0.1782, 0.7744, 0.8722], ["O", 0.1348, 0.6167, 0.9847], ["O", 0.9107, 0.5098, 0.9569], ["O", 0.2866, 0.2996, 0.8846], ["Mg", 0.7188, 0.1679, 0.7313], ["Ta", 0.4658, 0.1336, 0.8203], ["Mg", 0.9438, 0.5126, 0.5423], ["O", 0.0065, 0.4522, 0.7221], ["O", 0.3958, 0.8982, 0.9744], ["O", 0.0989, 0.797, 0.6095], ["O", 0.1635, 0.7673, 0.4764], ["Ta", 0.1508, 0.4978, 0.7582], ["Ta", 0.66, 0.6634, 0.6759], ["O", 0.2799, 0.544, 0.4985], ["O", 0.091, 0.5745, 0.5688], ["O", 0.6755, 0.1035, 0.5508], ["O", 0.0916, 0.1288, 0.7603], ["O", 0.2904, 0.7091, 0.6564], ["Ta", 0.868, 0.8474, 0.5177], ["Ta", 0.9688, 0.6617, 0.7066], ["Mg", 0.0589, 0.0697, 0.5227], ["O", 0.744, 0.4145, 0.8032], ["O", 0.6079, 0.1602, 0.7871], ["O", 0.9713, 0.7606, 0.9521], ["O", 0.559, 0.2646, 0.8532], ["O", 0.4208, 0.9705, 0.8], ["O", 0.4699, 0.9015, 0.5728], ["O", 0.464, 0.4783, 0.9085], ["O", 0.1183, 0.1174, 0.4593], ["O", 0.5539, 0.3509, 0.6268], ["Ta", 0.7875, 0.2406, 0.5437], ["Ta", 0.95, 0.9433, 0.9294], ["O", 0.7472, 0.2385, 0.6068], ["Mg", 0.9305, 0.2503, 0.8921], ["Ta", 0.3222, 0.8496, 0.776], ["Ta", 0.9471, 0.3338, 0.6839], ["O", 0.088, 0.9738, 0.9623], ["O", 0.5376, 0.7276, 0.6388], ["O", 0.7102, 0.8706, 0.5388], ["O", 0.413, 0.7184, 0.8151], ["Mg", 0.1374, 0.6388, 0.5126], ["O", 0.4999, 0.4352, 0.4725], ["Ta", 0.3842, 0.3661, 0.6176], ["Ta", 0.4032, 0.3055, 0.7247], ["O", 0.6153, 0.6345, 0.7956], ["Ta", 0.4604, 0.5954, 0.7653], ["O", 0.3607, 0.2309, 0.7948], ["O", 0.835, 0.2342, 0.7751], ["O", 0.5695, 0.7522, 0.8731], ["O", 0.522, 0.2648, 0.9449], ["O", 0.2611, 0.4807, 0.6193], ["O", 0.2781, 0.1041, 0.9469], ["O", 0.0263, 0.5192, 0.4878], ["Ta", 0.3942, 0.9883, 0.9228], ["Ta", 0.3659, 0.4138, 0.5049], ["O", 0.717, 0.5662, 0.6362], ["O", 0.2409, 0.367, 0.7396], ["O", 0.1823, 0.0379, 0.5739], ["O", 0.3819, 0.8654, 0.4537], ["O", 0.9368, 0.4016, 0.6338], ["Ta", 0.7247, 0.2451, 0.8244], ["O", 0.7585, 0.3012, 0.8805], ["Ta", 0.823, 0.8902, 0.828], ["O", 0.7982, 0.0958, 0.8349], ["O", 0.3101, 0.2197, 0.6109], ["O", 0.6328, 0.5238, 0.8683], ["Ta", 0.9548, 0.122, 0.7939], ["O", 0.0064, 0.2058, 0.8381], ["Ta", 0.5778, 0.9823, 0.5347], ["O", 0.8762, 0.5263, 0.8666], ["O", 0.3381, 0.9411, 0.6324], ["O", 0.4764, 0.4242, 0.7573], ["Ta", 0.3589, 0.0615, 0.5903], ["Ta", 0.9261, 0.6152, 0.9137], ["Ta", 0.392, 0.7849, 0.6192], ["O", 0.892, 0.3579, 0.4503], ["O", 0.964, 0.9446, 0.5588], ["O", 0.9233, 0.0967, 0.9191], ["O", 0.1446, 0.4542, 0.8114], ["O", 0.9498, 0.8245, 0.6999], ["O", 0.5528, 0.2328, 0.7033], ["O", 0.0481, 0.8843, 0.8845], ["Ta", 0.176, 0.6283, 0.6152], ["Ta", 0.7465, 0.5613, 0.8283], ["O", 0.1212, 0.1883, 0.9869], ["O", 0.9109, 0.9861, 0.6373], ["O", 0.4093, 0.5021, 0.8252], ["O", 0.5615, 0.9549, 0.9187], ["O", 0.2641, 0.4169, 0.9667], ["O", 0.6963, 0.4353, 0.9479], ["Ta", 0.0613, 0.9512, 0.6089], ["O", 0.3032, 0.7023, 0.5783], ["O", 0.6296, 0.6347, 0.4518], ["O", 0.3121, 0.666, 0.8887], ["O", 0.6409, 0.1072, 0.9871], ["O", 0.7868, 0.9229, 0.9643], ["O", 0.29, 0.8898, 0.896], ["O", 0.4173, 0.0866, 0.874], ["O", 0.8553, 0.0374, 0.7346], ["O", 0.2925, 0.5963, 0.7545], ["O", 0.9377, 0.1894, 0.5374], ["O", 0.0603, 0.2112, 0.6852], ["Ta", 0.2136, 0.2844, 0.9339], ["O", 0.9208, 0.7033, 0.5315], ["O", 0.8069, 0.4071, 0.5541], ["O", 0.0591, 0.6519, 0.7548], ["O", 0.3162, 0.1563, 0.7072], ["O", 0.8023, 0.8977, 0.8871], ["O", 0.7205, 0.2439, 0.4887], ["O", 0.0582, 0.6153, 0.6599], ["O", 0.6999, 0.0655, 0.675], ["Mg", 0.7649, 0.4166, 0.6145], ["O", 0.1321, 0.0005, 0.6617], ["Ta", 0.4541, 0.6058, 0.8674], ["O", 0.0761, 0.6477, 0.886], ["O", 0.5518, 0.5981, 0.7142], ["Ta", 0.5958, 0.369, 0.9069], ["Mg", 0.2876, 0.3678, 0.8293], ["O", 0.685, 0.9141, 0.8004], ["O", 0.4283, 0.0938, 0.5393], ["O", 0.9623, 0.9513, 0.8046], ["O", 0.9728, 0.9609, 0.4834], ["O", 0.4159, 0.4012, 0.56], ["O", 0.7893, 0.285, 0.6897], ["O", 0.51, 0.1098, 0.6205], ["Ta", 0.8285, 0.9494, 0.6864], ["O", 0.8274, 0.7231, 0.8226], ["Ta", 0.6252, 0.1972, 0.6468], ["O", 0.8707, 0.311, 0.9848], ["O", 0.5817, 0.74, 0.9617], ["O", 0.8086, 0.6217, 0.7107]]}, "definitions": "The barrier for holes is the channel's valence edge less the insulator's, and that for electrons is the insulator's conduction edge less the channel's. By our own rule, the glass's valence edge passes over one filled level for every 20 anions, which in oxides usually puts it 0.2 to 0.7 eV under the highest, and with nitrogen can put it further. Its conduction edge passes over up to as many empty levels that are spread over fewer than ten atoms.", "run_times": ["r²SCAN and HSE06 on the channel's crystal in our DFT code (8 atoms): 227 s on 16 vCPUs (AMD EPYC).", "melt, quench and vibrations of the glass with PET-MAD, 6 runs (96 atoms): 1,979 to 2,067 s each on 4 vCPUs (AMD EPYC).", "r²SCAN relaxation of the glass in our DFT code, 6 runs (96 atoms): 147 to 316 s each on 16 vCPUs (AMD EPYC).", "levels of the glass in our DFT code, once with HSE06 and twice with dielectric-dependent PBE0, 6 runs (96 atoms): 260 to 437 s each on 16 vCPUs (AMD EPYC, Intel Xeon).", "melt and quench of the insulator on the channel with PET-MAD, 10 runs (232 atoms): 490 to 1,484 s each on 16 vCPUs (AMD EPYC, Intel Xeon).", "r²SCAN relaxation of the stack in our DFT code, 10 runs (232 atoms): 252 to 480 s each on 16 vCPUs (AMD EPYC, Intel Xeon)."]}